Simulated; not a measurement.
{"formula": "BaTi5O11", "space_group": "P2_1/c", "property": "point defect", "of": {"defect": "Mn on Ti's site", "site": ["Ti", "4e", 0.4906, 0.1743, 0.07]}, "method": {"name": "r²SCAN supercell at one k-point, searched from several starting structures in PBEsol, relaxed in VASP, given its energies by single points in our DFT code, corrected for its size, and set against HSE06's band edges, with VASP's changes of energy in a larger supercell of 272 atoms", "program": "VASP 6.6.1 for the supercells' structures, with our DFT code for their energies, our DFT code for the band edges and the permittivity, and pydefect 0.10.1 for the correction", "known_error": "Twenty-nine levels of Ti to Cu, nearly all in tetrahedral semiconductors, were 0.2 eV from measured ones on average, but both in gaps of over 3.5 eV were 0.8 too high; formation energies were 0.5 eV off for Schottky and Frenkel pairs, nearly all in halides, and a like calculation of neutral oxygen vacancies was 0.8 eV off; those tests had no larger supercell. All those tests but the oxygen vacancies' had VASP's energies for the supercells, and not our DFT code's. The cells weren't relaxed again in our DFT code, which would usually change the energies only slightly. A capture's relaxation and emission peak are more sensitive to that."}, "notes": ["The remaining notes are on the crystal's structure and ground state.", "In a wide-gap oxide of Ti, V, Nb, Ta, Mo or W, the gap in r²SCAN is typically 0 to 15% below the measured edge of absorption, by our tests."], "caution": "Some of these results are doubtful; see the notes after them.", "values": {"host_band_gap_eV": 4.29, "stable_charges": null, "transition_levels": [{"charges": "+2/+1", "above_valence_band_eV": null, "below_conduction_band_eV": null}, {"charges": "+1/0", "above_valence_band_eV": 0.91, "below_conduction_band_eV": 3.37}, {"charges": "0/-1", "above_valence_band_eV": 3.03, "below_conduction_band_eV": 1.25}], "formation_energy_with_fermi_level_at_valence_band_top_eV": {"+2": null, "+1": -0.96, "0": -0.05, "-1": 2.98}, "formation_energy_with_fermi_level_in_mid_gap_eV": -0.05, "growth_for_these_energies": {"favours_the_defect": "most", "chemical_potentials_from_elements_at_0_K_eV": {"Mn": -3.88, "Ti": -7.78}, "in_equilibrium_with": ["O₂ gas at 1000 K and 1 bar", "solid TiO₂ from the Materials Project", "solid Ba₂Ti₉O₂₀ from the Materials Project", "solid BaMn₈O₁₆ from the Materials Project"]}, "unpaired_electrons": {"+2": null, "+1": null, "0": 3, "-1": 4}, "capture_of_a_carrier": {"charge_before": -1, "captures": "hole", "zero_phonon_line_eV": 3.03, "relaxation_energy_eV": 1.07, "mean_phonon_energy_meV": 72, "huang_rhys_factor": 14.8, "classical_barrier_to_nonradiative_capture_eV": 0.9, "emission_peak_if_radiative_eV": 1.96, "emission_width_at_300_K_eV": 0.7}}, "structure": {"cell": {"a": 7.545, "b": 14.091, "c": 9.939, "beta": 130.28}, "sites": [["Ba", "4e", 0.0344, 0.0823, 0.2346], ["Ti", "4e", 0.0239, 0.661, 0.6559], ["Ti", "4e", 0.2395, 0.1758, 0.6894], ["Ti", "4e", 0.295, 0.6611, 0.0512], ["Ti", "4e", 0.4764, 0.5095, 0.7314], ["Ti", "4e", 0.4906, 0.1743, 0.07], ["O", "4e", 0.0195, 0.6037, 0.84], ["O", "4e", 0.0123, 0.7477, 0.0063], ["O", "4e", 0.2114, 0.5716, 0.6713], ["O", "4e", 0.2346, 0.2394, 0.8709], ["O", "4e", 0.2474, 0.0871, 0.0254], ["O", "4e", 0.2666, 0.7412, 0.8749], ["O", "4e", 0.2809, 0.0833, 0.5835], ["O", "4e", 0.2991, 0.5909, 0.2281], ["O", "4e", 0.4799, 0.2412, 0.2428], ["O", "4e", 0.4988, 0.0979, 0.9119], ["O", "4e", 0.5063, 0.5745, 0.1065]], "relaxed_in": "r²SCAN", "starting_structure": "a measured one from the Crystallography Open Database"}, "ground_state": {"method": "r²SCAN", "program": "our DFT code", "energy_above_hull_meV_per_atom": 1, "magnetic_order": "none"}, "notes_on_the_results": {"notes": ["Charges from +3 to −1 were calculated, in a supercell of 136 atoms whose images lie 9.9 Å apart. There, at one mean-value k-point, away from Γ, VASP relaxed 191 defect structures with PBEsol, and then, with r²SCAN, the best at each charge that the defect held. A relaxation stops, often at its first step in the second functional, once it is predicted to gain under 4 meV more in the first or 8 meV in the second, and that gain is counted. One that runs out of steps may have up to 50 meV left. The size correction (after Kumagai and Oba) uses a static permittivity of 41 to 60 by axis. Each of three sites of Ti had its own search through the charges. The numbers here are for the site Ti5, on which the defect costs least in r²SCAN, to within 0.05 eV, at a charge of 0. Of the five sites that Ti has, only three were calculated.", "Aligned by the mean electrostatic potential, HSE06's valence-band top lies 0.66 eV below r²SCAN's, and its conduction-band bottom 0.51 eV above r²SCAN's, whose gap is 3.12 eV with the supercell's settings. Unless it is said below, a deep level stays put while those edges move, so its depth changes by that edge's shift.", "The formation energies and levels are from single points in our DFT code with r²SCAN, at the same k-point, on the structures that VASP relaxed: the perfect cell's and the defect's at charges of +3, +2, +1, 0 and −1. The elements' energies are our DFT code's too, as the chemical potentials are. The structures, the spins, the orbitals that decide which states count, the changes in the larger supercell and the relaxation that follows a capture are VASP's. So are r²SCAN's own gap and band edges above, and the energy by which the perfect crystal traps a carrier, which therefore compares only roughly with the energies here. Any other structure's energy is VASP's, plus the two codes' difference at the nearest of those charges.", "With r²SCAN, VASP also relaxed the states that are stable or nearly so in a larger supercell, of 272 atoms whose images lie 15.3 Å apart, and corrected them likewise. That changed their energies by +0.06 eV at +2, −0.03 eV at +1, +0.01 eV at 0 and 0.00 eV at −1. The results include those changes, while the structures, the relaxation that follows a capture and the energy of any state that wasn't run there are the first cell's. Counting from the valence-band top, the first cell alone gave (+3/+2) at 0.27 eV; (+2/+1) at 0.63 eV; (+1/0) at 0.88 eV; (0/−1) at 3.04 eV. Not all of that is settled.", "Not every state passed its checks in the larger supercell: at a charge of +3, not every run there finished and came to rest. So that cell gives no settled energy at a charge of +3. Any figure for that charge is only rough, and takes its change from the nearest states that passed, as +0.06 eV at +3. That leaves the list of stable charges and the levels (+3/+2) and (+2/+1) unsettled.", "At a charge of +3, it has 6 O at 1.74 to 2.03 Å, where Ti had 6 O at 1.88 to 2.01 Å. At a charge of +2, with three unpaired electrons and 63% of the atoms' spin on one Mn, it has 6 O at 1.78 to 1.96 Å, where Ti had 6 O at 1.88 to 2.01 Å. At a charge of +1, with two unpaired electrons and 75% of the atoms' spin on one Mn, it has 6 O at 1.84 to 1.98 Å, where Ti had 6 O at 1.88 to 2.01 Å. At a charge of 0, with three unpaired electrons and 95% of the atoms' spin on one Mn, it has 6 O at 1.86 to 1.96 Å, where Ti had 6 O at 1.88 to 2.01 Å. At a charge of −1, with four unpaired electrons and 93% of the atoms' spin on one Mn, it has 6 O at 1.88 to 2.10 Å, where Ti had 6 O at 1.88 to 2.01 Å.", "These energies put the crystal 1 meV per atom above its competing phases of other formulas, which is within the functional's error, so it is taken as level with them, which narrows the chemical potentials' range or fixes them.", "At a charge of −1 the defect can capture a hole from the valence-band top, which frees 3.03 eV. The atoms then move, by 1.8 amu^½ Å in mass-weighted distance, and give 1.07 eV to phonons, so the emission peaks at 1.96 eV. Of that relaxation, 0.25 eV is the correction for the cell's size, mostly for the ions' polarisation beyond it. The motion and its forces are only those within the cell. By the forces that set off that motion, the phonons' mean energy is 72 meV, and so the Huang–Rhys factor is 15. That makes the band 0.65 eV wide at half its height in the cold, and 0.70 eV at 300 K. The two states' parabolas cross 0.90 eV up, which is the classical barrier to capture without light. Any error in HSE06's gap passes into these energies. Stiff modes rule the phonons' mean energy, so the Huang–Rhys factor is a lower bound. This isn't the light of a transition within Mn's own d or f shells, which wasn't calculated. The hole is taken from its band's edge, though by this method it first traps itself in this crystal, by 0.63 eV, which would lower the zero-phonon line by as much. In our tests in GaN, this method's emission peaks were 0.15 to 0.9 eV too low.", "Where Mn has a partly filled d or f shell, its levels are less sure, since r²SCAN misplaces such a shell. The spin isn't settled, since in the first supercell, with one unpaired electron the charge of +2 lies only about 0.04 eV higher than with three; and with four unpaired electrons the charge of +1 lies only about 0.07 eV higher than with two.", "The levels on the other sites are only for information, and are from r²SCAN's energies in the first supercell, counted from HSE06's valence-band top. On Ti4 it costs 0.41 eV more in mid-gap, and has (+3/+2) at 0.76 eV; (+2/+1) at 0.87 eV; (+1/0) at 0.89 eV; (0/−1) at 3.00 eV; (−1/−2) at 3.42 eV. On Ti3 it costs 0.21 eV more in mid-gap, and has (+3/+2) at 0.42 eV; (+2/+1) at 0.67 eV; (+1/0) at 1.12 eV; (0/−1) at 3.06 eV; (−1/−2) at 3.34 eV.", "This method gives each carrier all of its band edge's move from r²SCAN to HSE06, or none of it, though a carrier may really take a part. Carriers that several atoms near the defect share, or that spread widely only in the larger supercell, are given none, which may leave the calculated state too low at a charge of +3, +2 and +1. So the energy at a charge of +3 or +2 turns on that, and isn't settled. That leaves the same results unsettled.", "At a charge of +3, but for the move of the valence-band top to HSE06's, holes are bound hardly more deeply than in the perfect crystal, if at all, and may lie on the host. So that charge isn't counted. Whether a charge more positive than +2 is stable isn't known, since that turns on an energy that this method can't give.", "These numbers aren't settled, and are only for information. The charges that came out stable are +3, +2, +1, 0 and −1. With the Fermi level at the valence-band top, the formation energy came out at −1.78 eV at a charge of +3 and −1.51 eV at +2. Counted from the valence-band top, the runs put the level (+3/+2) at 0.27 eV and the level (+2/+1) at 0.55 eV.", "O₂ is taken as no richer than at 1000 K and 1 bar, and all else is at 0 K. With the Fermi level less than 0.96 eV above the valence-band top, or less than 1.31 eV below the conduction-band bottom, its energy is below zero, so it would form until it had pushed the Fermi level back. When neutral it costs about nothing, so it mixes freely with the host.", "By this method, the last hole at a charge of +2 is bound hardly more deeply, if at all, than one that traps itself in the perfect crystal, which gains 0.63 eV with its self-interaction avoided. So it may belong or pass to the host, and that charge may not be stable. Only the nearest neighbours are listed, so longer bonds may be left out. An element's sites are numbered in the order in which the structure lists them. In such a compound of Ti, HSE06's gap may be too wide as well as too narrow, and the levels' depths err with it. The edges' error also passes into the formation energies of charged states, and of those with a shallow or localised carrier."]}, "run_times": {"this_property": ["Our DFT code, r²SCAN single point, 7 runs: from 27 s (68 atoms, 12 k-points) to 6.5 min (136 atoms, 1 k-point, spin-polarised, charged cell) on 4 vCPUs (Intel Xeon), summing to 18 min.", "Our DFT code, HSE06 single point with band energies (68 atoms, 8 k-points, bands at 4 k-points): 9.8 min on 32 vCPUs (Intel Xeon).", "Our DFT code, r²SCAN single point with band energies (68 atoms, 24 k-points, bands at 4 k-points): 56 s on 4 vCPUs (AMD EPYC 9R45).", "Our DFT code, r²SCAN DFPT Γ-point phonons, permittivity and Born charges with their ground state (68 atoms, 12 k-points, further k-points of its own for the field's response): 8.8 min on 16 vCPUs (AMD EPYC).", "pydefect, finite-size charge corrections, 198 runs: 2 to 5 s each on 4 vCPUs, summing to 9.7 min.", "Its runs, timed or not, include those on the perfect crystal, and any on an element, but not those behind its hull of competing phases."]}}